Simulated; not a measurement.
{"formula": "MnFe3", "space_group": "P-6m2", "property": "Bader charges", "method": {"name": "r²SCAN, with Bader's analysis of the density", "program": "our DFT code", "known_error": "In our tests on over 100 crystals, our DFT code's and VASP's mean charges of an element differed by 0.01 e in the median, and by about 0.3 e at most, in perchlorates, where our DFT code's match a calculation with all the electrons."}, "notes": ["Sites are numbered by element in the order of the structure's list, and are given only where an element's atoms differ by 0.05 e or more.", "A Bader charge is not an oxidation state: in a salt it's usually smaller, and in an alloy it also counts how the atoms share the space.", "Our own script averages the atoms' charges, and gives any maximum of the density on a bond between two like atoms of a non-metal or metalloid to those atoms.", "Electrons between the atoms, as in an electride, count as an atom's unless the density has a maximum there.", "The remaining notes are on the crystal's structure and ground state.", "r²SCAN puts the magnetic metals Cr, Fe and Co too low in energy beside many of their compounds, so one that has been made can seem unstable, most of all where that element is among its competing phases.", "r²SCAN can give a metal moments that are too large, or that the real one lacks, and can choose the wrong order."], "caution": "The crystal's structure or ground state is in some doubt; see the notes after the results.", "structure": {"cell": {"a": 2.607, "c": 8.757}, "sites": [["Mn", "1a", 0, 0, 0], ["Fe", "1b", 0, 0, 0.5], ["Fe", "2h", "1/3", "2/3", 0.25]], "relaxed_in": "r²SCAN", "starting_structure": "a calculated one from the Alexandria database"}, "values": {"mean_charges_e": {"Mn": 0.13, "Fe": -0.04}, "charges_of_unlike_sites_e": {"Fe1": -0.01, "Fe2": -0.06}, "mean_basin_volumes_Å3": {"Mn": 12.6, "Fe": 13.0}}, "ground_state": {"method": "r²SCAN", "program": "our DFT code", "energy_above_hull_meV_per_atom": 193, "magnetic_order": "ferromagnetic"}, "notes_on_the_results": {"notes": ["The remaining notes are on the crystal's structure and ground state.", "Another structure of this formula, one from the Materials Project in space group P4/mmm, lies 113 meV per atom below the crystal."]}, "run_times": {"this_property": ["Our DFT code, r²SCAN single point with Bader charges (4 atoms, 5,000 k-points, spin-polarised): 1.9 min on 4 vCPUs (Intel Xeon)."]}}